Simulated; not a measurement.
{"formula": "Ge2O3F2", "space_group": "P-1", "property": "orbital make-up of the electronic states", "method": {"name": "r²SCAN, with Löwdin's projections of the states", "program": "our DFT code", "known_error": "In our tests on 61 crystals, our DFT code and VASP agreed within 0.05 eV on a centre and 1 point on a share nine times in ten, but another choice of orbitals often changes a share by 10 to 60% of itself, and typically moves a centre by 0.1 eV, or by 0.3 for an early metal's d and 0.7 for a metal's p."}, "notes": ["Our DFT code projects the states on free atoms' orbitals, made orthogonal by Löwdin's method, and our own script averages over energy, so counts and shares are approximate.", "A shell's centre is the mean energy of the middle 80% of its filled states, over all its element's atoms, and its marks are the means around their 10% and 90% points. Its count includes its share of the bonds, so a formally empty shell has one too.", "What a shell has below the lowest energy that is counted, as in the 2s bands of N, O and F, is left out, so its count can be short.", "Energies are from the valence-band top, and states are counted down to −12 eV, or −17 for Ge 4s. A shell may have gaps between its marks, so its centre is a mean and needn't be a level. Weight in a distant band can pull a mark far out, and the centre too.", "The shares of the highest filled and the lowest empty state are means over any states that are degenerate with them. Those within 0.3 eV can differ, since a flatter band nearby can outweigh that state.", "The rest of the states lies in shells that aren't named, such as most elements' outer s, or in no orbital, as between the atoms.", "The remaining notes are on the crystal's structure and ground state.", "The gap in r²SCAN is typically 20 to 30% too narrow, by our tests."], "structure": {"cell": {"a": 4.57, "b": 5.103, "c": 6.405, "alpha": 101.47, "beta": 109.45, "gamma": 93.33}, "sites": [["Ge", "2i", 0.088, 0.2324, 0.19], ["Ge", "2i", 0.4093, 0.2987, 0.7919], ["O", "2i", 0.1234, 0.1164, 0.8959], ["O", "2i", 0.2873, 0.6262, 0.9039], ["O", "2i", 0.3206, 0.5421, 0.303], ["F", "2i", 0.0981, 0.2371, 0.4977], ["F", "2i", 0.4757, 0.0324, 0.294]], "relaxed_in": "r²SCAN", "starting_structure": "a calculated one from the Open Quantum Materials Database"}, "values": {"filled_shells": {"Ge 4s": {"electrons_per_atom": 0.6, "centre_eV": -8.71, "lower_mark_eV": -10.2, "upper_mark_eV": -5.2}, "Ge 4p": {"electrons_per_atom": 0.9, "centre_eV": -5.68, "lower_mark_eV": -8.0, "upper_mark_eV": -3.0}, "O 2p": {"electrons_per_atom": 5.0, "centre_eV": -3.18, "lower_mark_eV": -7.5, "upper_mark_eV": -0.7}, "F 2p": {"electrons_per_atom": 5.6, "centre_eV": -4.59, "lower_mark_eV": -7.6, "upper_mark_eV": -2.8}}, "shares_within_0.3_eV_of_the_valence_band_top_percent": {"O 2p": 95, "Ge 4p": 1, "F 2p": 1, "the rest": 2}, "shares_within_0.3_eV_of_the_conduction_band_bottom_percent": {"Ge 4s": 55, "O 2p": 13, "F 2p": 5, "Ge 4p": 4, "the rest": 23}, "shares_of_the_highest_filled_state_percent": {"O 2p": 97, "Ge 4p": 1, "F 2p": 1, "the rest": 2}, "shares_of_the_lowest_empty_state_percent": {"Ge 4s": 57, "O 2p": 11, "F 2p": 4, "Ge 4p": 3, "the rest": 24}}, "ground_state": {"method": "r²SCAN", "program": "our DFT code", "energy_above_hull_meV_per_atom": 89, "magnetic_order": "none"}, "run_times": {"this_property": ["Our DFT code, r²SCAN single point with density of states (14 atoms, 150 k-points, 1,430-point k-mesh for the density of states): 33 s on 16 vCPUs (AMD EPYC)."]}}